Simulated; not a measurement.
{"formula": "Lu3Os", "space_group": "Pnma", "property": "Mössbauer parameters", "of": {"nucleus": "189Os"}, "method": {"name": "r²SCAN", "program": "dft", "known_error": "These runs use's own PAW data, which differ from the ground state's."}, "notes": ["The parameters are for atoms at rest. Velocities are for the γ ray of 36.2 keV. The coupling is eQVzz, for the ground level's tabulated quadrupole moment Q of +860 mb (Stone, IAEA, INDC(NDS)-0833, 2021).", "The isomer shift is against a source of ¹⁸⁹Ir, from the density at the nucleus by a straight line that is fitted to the measured shifts of 5 sites. So few sites, none of them in an alloy, make the known error itself unsure, and three of them are complex ions, which we calculated in salts of our own choice. We haven't compared this nucleus's calculated couplings with measured ones.", "Spin–orbit coupling is left out, which can move the gradients at and beside Lu and Os. In our tests it moved some heavy elements' by next to nothing, and Bi's in Bi₂Se₃ by over half."], "structure": {"cell": {"a": 7.272, "b": 8.749, "c": 6.122}, "sites": [["Lu", "4c", 0.0385, 0.25, 0.1241], ["Lu", "8d", 0.1747, 0.0614, 0.6655], ["Os", "4c", 0.3822, 0.25, 0.9631]], "relaxed_in": "r²SCAN", "starting_structure": "a calculated one from the Materials Project"}, "values": {"sites": {"Os": {"isomer_shift_mm_per_s": -2.39, "quadrupole_coupling_mm_per_s": 8.75, "Vzz_1e21_V_per_m2": 12.3, "asymmetry": 0.3, "Vzz_axis": "along a"}}}, "ground_state": {"method": "r²SCAN", "program": "dft", "energy_above_hull_meV_per_atom": 0, "magnetic_order": null}, "notes_on_the_results": {"notes": ["By Löwdin's projections in the DFT code, Os's d orbitals hold 7.31 electrons, and dxy + dx²−y² − (dxz + dyz)/2 − dz² is −0.03, with z along the axis of Vzz. These counts move charge from anions to cations, so they compare only between sites with like neighbours, and to about 0.03 electron. A positive imbalance makes Vzz more positive, but uneven p orbitals, which aren't counted, often outweigh it."]}, "run_times": {"this_property": ["r²SCAN single point with electric field gradients (16 atoms, 504 k-points): 82 s on 16 vCPUs (Intel Xeon).", "r²SCAN single point with electric field gradients on a coarser k-mesh as a check (16 atoms, 240 k-points): 4.4 min on 4 vCPUs (Intel Xeon).", "r²SCAN single point (16 atoms, 240 k-points): 55 s on 16 vCPUs (Intel Xeon).", "Together these used 54 vCPU-minutes."]}}